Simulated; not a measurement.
{"formula": "Rb2MnTiS4", "space_group": "Fddd", "property": "Bader charges", "method": {"name": "r²SCAN+rVV10, with Bader's analysis of the density", "program": "our DFT code", "known_error": "In our tests on over 100 crystals, our DFT code's and VASP's mean charges of an element differed by 0.01 e in the median, and by about 0.3 e at most, in perchlorates, where our DFT code's match a calculation with all the electrons."}, "notes": ["A Bader charge is not an oxidation state: in a salt it's usually smaller, and in an alloy it also counts how the atoms share the space.", "Our own script averages the atoms' charges, and gives any maximum of the density on a bond between two like atoms of a non-metal or metalloid to those atoms.", "The remaining notes are on the crystal's structure and ground state.", "Without a U, the gap in r²SCAN+rVV10 of a compound with moments on an open d shell can be several times too narrow.", "r²SCAN+rVV10 can choose the wrong magnetic order, or give one to a crystal that really has none."], "structure": {"origin_choice": 2, "cell": {"a": 5.81, "b": 13.29, "c": 23.426}, "sites": [["Rb", "16g", 0.125, 0.125, 0.3019], ["Mn", "8a", 0.125, 0.125, 0.125], ["Ti", "8b", 0.125, 0.125, 0.625], ["S", "32h", 0.113, 0.2768, 0.8219]], "relaxed_in": "r²SCAN+rVV10", "starting_structure": "a calculated one from the Alexandria database"}, "values": {"mean_charges_e": {"Rb": 0.84, "Mn": 1.13, "Ti": 1.76, "S": -1.14}, "mean_basin_volumes_Å3": {"Rb": 29.5, "Mn": 13.4, "Ti": 10.1, "S": 35.9}}, "ground_state": {"method": "r²SCAN+rVV10", "program": "our DFT code", "energy_above_hull_meV_per_atom": 30, "magnetic_order": "antiferromagnetic"}, "run_times": {"this_property": ["Our DFT code, r²SCAN+rVV10 single point with Bader charges (16 atoms, 120 k-points, spin-polarised): 40 s on 16 vCPUs (AMD EPYC)."]}}